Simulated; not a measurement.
{"formula": "CsLiAmO3", "space_group": "Cmcm", "property": "electric field gradients and quadrupole couplings", "method": {"name": "r²SCAN", "program": "dft", "known_error": "In our tests on 74 crystals, none a known magnet or with a U, 83 quadrupole couplings lay typically 10% from the measured ones, but small ones can be far off, and in four salts with nearly degenerate d orbitals Fe's Mössbauer splittings were mostly 1.6 to 3 times too large."}, "notes": ["The gradients are for atoms at rest. Vzz is the tensor's principal value of largest size. A coupling is the size of eQVzz/h, for the isotope's tabulated quadrupole moment Q (Stone, IAEA, INDC(NDS)-0833, 2021). A site's number counts its element's sites in the structure's order.", "Spin–orbit coupling is left out, which can move the gradients at and beside Am. In our tests it moved some heavy elements' by next to nothing, and Bi's in Bi₂Se₃ by over half.", "The gradients are those of the magnetic state, whose order, uneven filling of the orbitals or slight distortion can give a site a gradient or an asymmetry that the structure's symmetry forbids. Where it makes a site's atoms differ, the largest is given. An NQR line leaves out the hyperfine field of that order, which would split it.", "The remaining notes are on the crystal's structure and ground state.", "Nearly all the compounds of Am from which the hull is built are copies of like elements' compounds, so a missing competing phase is likelier than usual.", "A partly filled 5f shell has several states in r²SCAN, and a calculation can end in one that is up to 0.1 eV per atom above the lowest, with another gap and another ranking of the magnetic orders. In our tests against measurement, r²SCAN bound trivalent americium too weakly, by about 0.8 eV for each Am atom, and tetravalent by 0.4. So it can make americium divalent where it really isn't.", "r²SCAN can give a metal moments that are too large, or that the real one lacks, and can choose the wrong order."], "caution": "Some of these results are doubtful; see the notes after them.", "structure": {"cell": {"a": 3.553, "b": 12.985, "c": 8.91}, "sites": [["Cs", "4c", 0, 0.2661, 0.25], ["Li", "4c", 0, 0.5426, 0.25], ["Am", "4a", 0, 0, 0], ["O", "4c", 0, 0.9718, 0.25], ["O", "8f", 0, 0.4006, 0.5509]], "relaxed_in": "r²SCAN", "starting_structure": "a guess, made by putting other elements into another crystal's structure, with its cell estimated from like compounds, by learned potentials and a fit to DFT's volumes"}, "values": {"sites": {"Cs": {"Vzz_1e21_V_per_m2": 10.5, "asymmetry": 0.36, "isotope": "133Cs", "quadrupole_coupling_size_MHz": 0.871, "highest_NQR_line_MHz": 0.184}, "Li": {"Vzz_1e21_V_per_m2": 0.15, "asymmetry": 0.63, "Vzz_axis": "along b", "isotope": "7Li", "quadrupole_coupling_size_MHz": 0.141, "highest_NQR_line_MHz": 0.075}, "Am": {"Vzz_1e21_V_per_m2": null}, "O1": {"Vzz_1e21_V_per_m2": 1.84, "asymmetry": 0.37, "isotope": "17O", "quadrupole_coupling_size_MHz": 1.14, "highest_NQR_line_MHz": 0.334}, "O2": {"Vzz_1e21_V_per_m2": -2.19, "asymmetry": 0.75, "isotope": "17O", "quadrupole_coupling_size_MHz": 1.36, "highest_NQR_line_MHz": 0.374}}}, "ground_state": {"method": "r²SCAN", "program": "dft", "energy_above_hull_meV_per_atom": 0, "magnetic_order": "ferromagnetic", "kind_of_order_is_decided_in_this_method": false}, "notes_on_the_results": {"notes": ["In 10²¹ V/m², Vzz comes out as +59.4 (asymmetry 0.51) at Am. That isn't given as a value, since the f shell may be partly filled, and this calculation can't be relied on for which of its orbitals are filled.", "At Cs, O1 and O2, a coarser mesh of k-points may change the gradient by up to a quarter, or by 0.04 × 10²¹ V/m² where it is small.", "The remaining notes are on the crystal's structure and ground state.", "The ground state's moments on americium are the spins alone, without the orbital moments that spin–orbit coupling brings. The real moments on americium, and their order, may be quite different, or they may vanish.", "The magnetic order is undecided, since the lowest states are too close to rank with confidence.", "r²SCAN puts the filled 5f levels of americium too high and the empty ones too low, which can close a gap, and then makes its magnetic order unreliable. Such salts are usually insulators, so the real crystal may well have a gap."]}, "run_times": {"this_property": ["r²SCAN single point with electric field gradients, 2 runs (12 atoms, spin-polarised): 67 s (450 k-points) and 1.9 min (960 k-points) on 16 vCPUs (Intel Xeon)."]}}